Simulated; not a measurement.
{"material": "amorphous SiO₂/largely crystalline HfO₂ with an oxide layer of 50% Rb and 50% Zr", "family": "dipole layers between amorphous silica and largely crystalline hafnia", "design": {"dopant": "Rb", "codopant": "Zr", "share": 50}, "added_cations_1e14_per_cm2": {"Rb": 3.63, "Zr": 3.63}, "method": "Learned potentials made this structure. NEP89 quenched the two films, and PET-MAD relaxed them, and then, with every mass set to 25 u, melted the middle of the stack at 5000 K, held it at 3200 K for 4.5 ps, cooled it to 1400 K in 9 ps and then to 100 K, and relaxed it. r²SCAN at 500 eV (PAW, Γ point, dipole correction) then relaxed it for up to 12 steps, towards 0.12 eV/Å. Atoms tagged 0 stayed where the potentials put them, and those tagged 2 moved as one body. The undoped stacks' and crystalline oxides' values were calculated beforehand in the DFT code, with the same PAW files. A threshold shift is the vacuum step of a blank, which is the same stack with a layer of HfO₂, less this stack's.", "check_against_measurements": "This method missed its check: for six elements, differences between mean shifts were 0.32 V off, where 0.25 was allowed and predicting no change gives 0.44. That supports a large change's direction, and not its size. The other quantities are unchecked. No measured shift was compared for Rb. No measured shift was compared for Zr.", "limits": "There is no silicon channel, gate metal or fixed charge, and the layer was put at the interface by hand. The potentials have no explicit long-range electrostatics. PET-MAD's energies favour large dipoles more than r²SCAN's do, so it probably exaggerates differences between layers. The slab's free faces can set its gap. The melt's height is fixed by an assumed volume for each oxide, which the added thickness mostly repeats.", "note": "This is one small glass. Its step scatters from glass to glass by 0.6 to 1.2 V, depending on the layer, so only the mean of many is a prediction. A state's shares are as the DFT code divides it among the atoms, and another division would give other shares.", "zero_of_the_shifts": "The blank only adds HfO₂ to HfO₂, which should shift nothing, yet its vacuum step lies 0.26 ± 0.05 V from that of the stack with no layer, for an unknown cause. So the zero of these shifts is unsure by about that much, and those from the blank were mostly more negative than the measured ones.", "threshold_shift_of_all_cells_V": {"mean": -1.13, "standard_error": 0.084, "cells": 127, "mean_from_the_stack_with_no_layer": -0.869}, "r2SCAN": {"vacuum_step_hafnia_less_silica_eV": -1.49, "slab_gap_eV": 3.533, "highest_filled_state_shares": {"O": 0.93, "Si": 0.05, "Hf": 0.0, "Zr": 0.0, "Rb": 0.01}, "lowest_empty_state_shares": {"O": 0.4, "Si": 0.0, "Hf": 0.6, "Zr": 0.0, "Rb": 0.0}, "threshold_shift_V": 0.694, "largest_force_left_eV_per_angstrom": 0.074, "dopants": {"Rb": {"effective_coordination_number": 5.15, "oxygen_bond_angstrom": 2.906, "share_of_its_oxygens_on_Si": 0.62, "share_of_its_oxygens_on_Hf": 0.25}, "Zr": {"effective_coordination_number": 4.34, "oxygen_bond_angstrom": 2.012, "share_of_its_oxygens_on_Si": 0.12, "share_of_its_oxygens_on_Hf": 0.69}}, "Si_O_Si_bridges": 46, "oxygens_on_one_Si": 4, "O_O_bonds": 0}, "structure_from_the_learned_potentials": {"cell_angstrom": [10.5, 10.5, 29.0], "elements": "O Si O O Si O O O Si O O O Si Si O O Si O O Si Si Si O O O O O O O Si Si O O Si O Si Si O Si O O O O O O O Si O O Si O Si O Si O Si O O O Si O O O Si O O Si Si O O O O O O Hf O O Hf O Hf O Hf O O Hf O O O O O O Hf O O Hf Hf O O Hf O Hf O O O O O O Hf Hf Hf O Hf O Hf Hf O Hf O O O O Hf O O O Hf Hf O O Hf O O O Hf O O Hf O O O Hf O O O O Zr O Zr Rb O O O O O Rb O O Zr Rb Rb O Zr", "tags": "111010011110011110000000011011011100110100001000111110100110100100001011222122221211212122112121111122112111112221121122112212211222121112221221111111111111111111", "positions_angstrom": [[0.149, 8.539, 12.358], [9.683, 9.736, 11.863], [5.961, 6.138, 8.948], [5.727, 4.44, 7.181], [6.064, 8.397, 10.875], [9.86, 3.636, 5.781], [4.069, 10.345, 7.52], [7.465, 7.848, 10.218], [0.776, 1.839, 11.65], [6.743, 3.783, 9.474], [6.221, 8.123, 12.516], [3.89, 1.062, 5.177], [5.192, 7.603, 5.965], [6.051, 1.085, 10.651], [0.817, 4.794, 9.824], [3.163, 5.896, 9.112], [1.54, 6.122, 9.182], [2.062, 2.992, 5.53], [9.553, 6.292, 5.939], [6.739, 4.906, 8.338], [4.602, 10.347, 5.974], [10.162, 10.208, 6.407], [0.714, 2.523, 7.717], [4.682, 3.587, 5.093], [3.867, 2.398, 7.436], [5.599, 2.718, 17.815], [2.325, 1.777, 12.061], [0.279, 1.008, 5.61], [8.89, 2.271, 8.929], [8.49, 8.656, 9.251], [3.622, 2.554, 5.816], [1.199, 7.327, 10.212], [4.86, 1.59, 11.626], [7.055, 9.185, 13.508], [6.201, 0.14, 6.142], [4.479, 6.776, 8.809], [0.938, 7.183, 11.855], [0.638, 1.554, 10.087], [4.22, 1.172, 8.462], [3.26, 0.906, 9.741], [7.399, 4.626, 5.205], [4.439, 8.884, 5.267], [8.222, 4.952, 7.652], [5.248, 6.187, 5.17], [5.701, 1.383, 9.082], [1.017, 6.368, 7.646], [5.783, 4.693, 5.588], [9.318, 7.638, 8.275], [10.256, 5.981, 11.948], [10.341, 4.607, 11.121], [3.321, 9.867, 12.107], [3.44, 0.737, 11.392], [10.393, 0.651, 12.314], [8.778, 4.847, 6.105], [6.161, 9.998, 10.77], [7.301, 9.563, 6.645], [8.658, 9.953, 5.866], [0.358, 3.356, 12.026], [2.162, 6.71, 12.694], [10.303, 7.266, 7.03], [7.428, 1.852, 11.045], [10.142, 0.188, 7.961], [4.367, 7.405, 7.336], [8.006, 2.997, 10.057], [7.586, 9.566, 8.247], [0.325, 8.695, 6.377], [10.347, 1.604, 8.728], [0.586, 2.57, 6.102], [8.833, 4.167, 10.786], [6.732, 8.081, 6.242], [9.401, 9.562, 10.266], [4.743, 7.852, 10.074], [8.783, 9.386, 21.893], [5.283, 6.664, 22.092], [1.784, 8.138, 23.478], [5.201, 7.747, 18.216], [3.525, 1.742, 23.901], [0.03, 0.301, 22.371], [5.276, 4.134, 21.895], [0.03, 5.55, 22.378], [1.623, 2.612, 17.854], [5.286, 8.137, 23.482], [3.571, 5.24, 20.314], [0.08, 2.683, 19.932], [7.031, 0.3, 22.379], [3.533, 8.003, 20.17], [7.029, 1.739, 23.907], [7.016, 2.742, 20.037], [0.033, 9.433, 23.845], [1.781, 6.663, 22.09], [8.706, 7.909, 17.803], [8.828, 3.866, 19.752], [1.78, 1.414, 22.086], [8.79, 2.457, 18.191], [8.777, 2.886, 23.482], [1.775, 9.148, 19.753], [3.502, 0.014, 20.181], [8.279, 9.788, 12.641], [7.058, 1.296, 18.591], [0.317, 5.723, 16.504], [1.778, 2.885, 23.479], [7.036, 9.433, 23.855], [5.146, 5.234, 18.342], [0.093, 5.222, 20.184], [3.533, 6.993, 23.901], [5.274, 0.133, 18.375], [3.572, 2.721, 19.668], [5.314, 3.87, 19.817], [10.497, 1.194, 18.384], [3.539, 6.616, 18.752], [0.03, 1.738, 23.903], [3.531, 5.55, 22.376], [8.782, 6.664, 22.091], [3.492, 1.18, 18.29], [1.774, 3.795, 19.812], [8.78, 1.416, 22.089], [0.128, 6.419, 18.376], [7.069, 7.98, 19.89], [3.535, 9.436, 23.853], [0.034, 6.991, 23.906], [3.844, 1.092, 16.262], [8.781, 9.025, 19.854], [5.288, 9.384, 21.896], [5.281, 1.412, 22.093], [6.958, 5.279, 20.165], [8.784, 8.137, 23.479], [7.03, 5.549, 22.38], [8.791, 5.365, 18.407], [1.891, 7.72, 18.208], [3.53, 0.3, 22.376], [7.021, 4.182, 23.856], [1.787, 9.385, 21.892], [1.818, 0.05, 18.257], [5.277, 2.888, 23.481], [6.985, 0.025, 20.274], [0.061, 0.012, 20.162], [5.283, 9.164, 19.783], [8.772, 4.136, 21.898], [7.035, 6.99, 23.907], [1.778, 4.134, 21.896], [7.009, 6.487, 18.376], [0.023, 4.182, 23.852], [3.526, 4.185, 23.853], [1.132, 3.289, 14.858], [5.899, 3.03, 14.93], [1.672, 4.219, 16.34], [6.781, 5.746, 16.453], [5.431, 4.333, 16.408], [3.259, 4.233, 12.948], [1.929, 5.21, 18.409], [7.185, 0.556, 16.518], [10.187, 0.132, 16.49], [10.483, 7.963, 19.844], [7.766, 8.617, 14.858], [8.973, 5.122, 14.552], [8.674, 10.44, 18.454], [3.592, 4.9, 15.951], [5.628, 1.16, 15.424], [1.621, 0.555, 14.652], [3.792, 8.128, 14.097], [5.978, 10.311, 13.992], [8.6, 9.544, 16.498]]}, "structure_after_r2SCAN": {"cell_angstrom": [10.5, 10.5, 29.0], "elements": "O Si O O Si O O O Si O O O Si Si O O Si O O Si Si Si O O O O O O O Si Si O O Si O Si Si O Si O O O O O O O Si O O Si O Si O Si O Si O O O Si O O O Si O O Si Si O O O O O O Hf O O Hf O Hf O Hf O O Hf O O O O O O Hf O O Hf Hf O O Hf O Hf O O O O O O Hf Hf Hf O Hf O Hf Hf O Hf O O O O Hf O O O Hf Hf O O Hf O O O Hf O O Hf O O O Hf O O O O Zr O Zr Rb O O O O O Rb O O Zr Rb Rb O Zr", "tags": "111010011110011110000000011011011100110100001000111110100110100100001011222122221211212122112121111122112111112221121122112212211222121112221221111111111111111111", "positions_angstrom": [[0.231, 8.53, 12.342], [9.692, 9.68, 11.866], [5.952, 6.126, 8.95], [5.727, 4.44, 7.181], [6.094, 8.327, 10.834], [9.86, 3.636, 5.781], [4.069, 10.345, 7.52], [7.481, 7.795, 10.155], [0.758, 1.81, 11.687], [6.757, 3.789, 9.484], [6.277, 7.875, 12.418], [3.89, 1.062, 5.177], [5.192, 7.603, 5.965], [6.052, 1.014, 10.671], [0.825, 4.774, 9.809], [3.167, 5.884, 9.102], [1.547, 6.107, 9.172], [2.062, 2.992, 5.53], [9.553, 6.292, 5.939], [6.739, 4.906, 8.338], [4.602, 10.347, 5.974], [10.162, 10.208, 6.407], [0.714, 2.523, 7.717], [4.682, 3.587, 5.093], [3.867, 2.398, 7.436], [5.738, 1.99, 17.676], [2.303, 1.647, 12.067], [0.279, 1.008, 5.61], [8.871, 2.246, 8.906], [8.495, 8.653, 9.237], [3.622, 2.554, 5.816], [1.201, 7.311, 10.196], [4.841, 1.482, 11.637], [7.139, 8.822, 13.48], [6.201, 0.14, 6.142], [4.479, 6.776, 8.809], [0.948, 7.136, 11.831], [0.597, 1.573, 10.112], [4.22, 1.172, 8.462], [3.238, 0.899, 9.724], [7.399, 4.626, 5.205], [4.439, 8.884, 5.267], [8.222, 4.952, 7.652], [5.248, 6.187, 5.17], [5.696, 1.336, 9.107], [1.017, 6.368, 7.646], [5.783, 4.693, 5.588], [9.318, 7.638, 8.275], [10.232, 5.97, 11.91], [10.364, 4.579, 11.113], [3.323, 9.745, 12.025], [3.419, 0.644, 11.362], [10.316, 0.638, 12.312], [8.778, 4.847, 6.105], [6.221, 9.932, 10.815], [7.301, 9.563, 6.645], [8.658, 9.953, 5.866], [0.432, 3.362, 12.047], [2.16, 6.59, 12.646], [10.303, 7.266, 7.03], [7.409, 1.822, 11.048], [10.142, 0.188, 7.961], [4.367, 7.405, 7.336], [7.999, 2.958, 10.053], [7.586, 9.566, 8.247], [0.325, 8.695, 6.377], [10.347, 1.604, 8.728], [0.586, 2.57, 6.102], [8.868, 4.075, 10.814], [6.732, 8.081, 6.242], [9.394, 9.543, 10.274], [4.74, 7.852, 10.054], [8.855, 8.568, 21.853], [5.356, 5.845, 22.052], [1.857, 7.319, 23.438], [5.257, 7.008, 18.18], [3.598, 0.923, 23.862], [0.103, -0.518, 22.332], [5.349, 3.315, 21.856], [0.103, 4.731, 22.339], [1.674, 1.857, 17.813], [5.358, 7.318, 23.443], [3.644, 4.451, 20.265], [0.155, 1.902, 19.913], [7.104, -0.519, 22.339], [3.6, 7.213, 20.134], [7.102, 0.92, 23.867], [7.071, 1.962, 20.0], [0.106, 8.614, 23.805], [1.854, 5.844, 22.05], [8.764, 7.189, 17.761], [8.89, 3.1, 19.718], [1.853, 0.595, 22.046], [8.867, 1.715, 18.17], [8.85, 2.067, 23.443], [1.837, 8.359, 19.723], [3.571, -0.78, 20.141], [8.315, 9.6, 12.687], [7.144, 0.534, 18.551], [0.386, 4.991, 16.47], [1.85, 2.067, 23.439], [7.109, 8.614, 23.815], [5.259, 4.493, 18.328], [0.159, 4.43, 20.149], [3.606, 6.175, 23.862], [5.333, -0.596, 18.322], [3.661, 1.953, 19.589], [5.393, 3.102, 19.777], [10.567, 0.438, 18.358], [3.609, 5.848, 18.708], [0.102, 0.92, 23.863], [3.604, 4.732, 22.337], [8.855, 5.845, 22.051], [3.515, 0.408, 18.249], [1.843, 3.017, 19.768], [8.853, 0.598, 22.05], [0.198, 5.654, 18.351], [7.135, 7.208, 19.86], [3.608, 8.617, 23.814], [0.107, 6.172, 23.866], [3.837, 0.413, 16.243], [8.85, 8.261, 19.804], [5.361, 8.565, 21.857], [5.354, 0.594, 22.053], [7.05, 4.491, 20.14], [8.857, 7.318, 23.44], [7.103, 4.73, 22.34], [8.86, 4.615, 18.379], [1.957, 6.957, 18.18], [3.603, -0.519, 22.336], [7.094, 3.363, 23.817], [1.86, 8.566, 21.852], [1.864, -0.729, 18.238], [5.35, 2.069, 23.442], [7.058, -0.765, 20.222], [0.126, -0.782, 20.139], [5.342, 8.403, 19.729], [8.844, 3.317, 21.859], [7.108, 6.171, 23.868], [1.85, 3.316, 21.856], [7.104, 5.756, 18.354], [0.096, 3.363, 23.813], [3.599, 3.366, 23.814], [1.232, 2.676, 14.749], [5.948, 2.425, 14.906], [1.739, 3.505, 16.303], [6.855, 5.117, 16.404], [5.498, 3.718, 16.361], [3.337, 4.087, 12.888], [1.983, 4.449, 18.383], [7.296, -0.147, 16.505], [10.27, -0.54, 16.439], [10.543, 7.178, 19.814], [7.868, 8.076, 14.724], [9.072, 4.556, 14.451], [8.771, 9.7, 18.421], [3.635, 4.284, 15.998], [5.679, 0.604, 15.551], [1.641, -0.024, 14.471], [3.878, 7.929, 13.978], [6.028, 9.854, 14.059], [8.701, 8.856, 16.439]]}, "run_times": ["melt and quench of 2 cells with the learned potential PET-MAD, 64 runs (162 atoms): 2,123 to 4,220 s each on 4 vCPUs (AMD EPYC, Intel Xeon).", "r²SCAN relaxation, 127 runs (162 atoms): 100 to 1,238 s each on 16 vCPUs (AMD EPYC, Intel Xeon).", "HSE06 single point, 4 runs (162 atoms): 411 to 592 s each on 16 vCPUs (AMD EPYC)."]}